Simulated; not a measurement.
{"formula": "La2Mg3Ag9", "space_group": "C222", "property": "electric field gradients and quadrupole couplings", "method": {"name": "r²SCAN", "program": "dft", "known_error": "In our tests on 74 crystals, 83 quadrupole couplings of various elements lay typically 10% from the measured ones, and within 25% four times in five, though small ones can be far off."}, "notes": ["The gradients are for atoms at rest. Vzz is the tensor's principal value of largest size. A coupling is the size of eQVzz/h, for the isotope's tabulated quadrupole moment Q (Stone, IAEA, INDC(NDS)-0833, 2021). A site's number counts its element's sites in the structure's order."], "structure": {"cell": {"a": 5.555, "b": 10.172, "c": 10.193}, "sites": [["La", "4k", 0.25, 0.25, 0.7469], ["Mg", "2a", 0, 0, 0], ["Mg", "2b", 0, 0.5, 0], ["Mg", "2c", 0.5, 0, 0.5], ["Ag", "2d", 0, 0, 0.5], ["Ag", "4k", 0.25, 0.25, 0.0548], ["Ag", "4k", 0.25, 0.25, 0.4417], ["Ag", "8l", 0.2498, 0.4436, 0.2486]], "relaxed_in": "r²SCAN", "starting_structure": "a calculated one from the Materials Project"}, "values": {"sites": {"La": {"Vzz_1e21_V_per_m2": -2.37, "asymmetry": 0.07, "Vzz_axis": "at 90° to its shortest bond (to Ag)", "isotope": "139La", "quadrupole_coupling_size_MHz": 11.8, "highest_NQR_line_MHz": 2.53}, "Mg1": {"Vzz_1e21_V_per_m2": 0.21, "asymmetry": 0.72, "isotope": "25Mg", "quadrupole_coupling_size_MHz": 1.01, "highest_NQR_line_MHz": 0.279}, "Mg2": {"Vzz_1e21_V_per_m2": 0.12, "asymmetry": 0.13, "isotope": "25Mg", "quadrupole_coupling_size_MHz": 0.558, "highest_NQR_line_MHz": 0.167}, "Mg3": {"Vzz_1e21_V_per_m2": -0.12, "asymmetry": 0.56, "isotope": "25Mg", "quadrupole_coupling_size_MHz": 0.562, "highest_NQR_line_MHz": 0.16}, "Ag1": {"Vzz_1e21_V_per_m2": 4.0, "asymmetry": 0.09}, "Ag2": {"Vzz_1e21_V_per_m2": 4.93, "asymmetry": 0.19}, "Ag3": {"Vzz_1e21_V_per_m2": 6.19, "asymmetry": 0.64}, "Ag4": {"Vzz_1e21_V_per_m2": 5.75, "asymmetry": 0.44}}}, "ground_state": {"method": "r²SCAN", "program": "dft", "energy_above_hull_meV_per_atom": 0, "magnetic_order": "none"}, "notes_on_the_results": {"notes": ["Among the atoms of La, Vzz lies along 2 different directions.", "At Mg1, Mg2, Mg3, Ag1, Ag2, Ag3 and Ag4, a coarser mesh of k-points may change the gradient by up to a quarter, or by 0.04 × 10²¹ V/m² where it is small."]}, "run_times": {"this_property": ["r²SCAN single point with electric field gradients, 2 runs (14 atoms): 20 s (320 k-points) and 40 s (800 k-points) on 16 vCPUs (AMD EPYC)."]}}